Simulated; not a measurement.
{"formula": "AuInSn", "space_group": "P-1", "property": "plasma frequency and Fermi velocity", "method": {"name": "r²SCAN", "program": "The DFT code and BoltzTraP2 26.3.1", "known_error": "In our tests on 28 metals, its plasma frequencies missed the measured ones by 13% in the median and were mostly too high, most of all in the magnets Fe and FeSn, at 1.7 and 2.6 times the measured."}, "notes": ["BoltzTraP2 interpolated the bands from 2143 irreducible k-points. The sums over the Fermi surface are at 300 K, without spin–orbit coupling. The plasma frequency is Drude's, unscreened. All electrons are taken to have one mean free path λ, which isn't calculated. Correlations that make electrons heavier are left out.", "The remaining notes are on the crystal's structure and ground state.", "r²SCAN puts grey tin, the reference for Sn, about 0.1 eV per atom too far below white tin, the metal (against the real difference in Mehl et al., arXiv:2010.07168). So a metal's formation energy can be about 0.1 eV too high for each Sn atom, as our fit to measured intermetallics also finds, with a wide scatter. That changes its energy above the hull only where elemental Sn is a competing phase."], "caution": "The crystal's structure or ground state is in some doubt; see the notes after the results.", "structure": {"cell": {"a": 4.362, "b": 5.325, "c": 7.022, "alpha": 78.22, "beta": 72.57, "gamma": 67.37}, "sites": [["Au", "2i", 0.1513, 0.3824, 0.3126], ["In", "2i", 0.4061, 0.7998, 0.3843], ["Sn", "2i", 0.1777, 0.7242, 0.9325]], "relaxed_in": "r²SCAN", "starting_structure": "a calculated one from the Alexandria database"}, "values": {"plasma_frequency_eV": 5.88, "rms_fermi_velocity_1e5_m_per_s": 10.5, "resistivity_times_mean_free_path_1e-16_ohm_m2": 15.8, "lowest_plasma_frequency_eV": 4.9, "highest_plasma_frequency_eV": 6.52, "resistivity_times_mean_free_path_along_best_axis_1e-16_ohm_m2": 13.0, "resistivity_times_mean_free_path_along_worst_axis_1e-16_ohm_m2": 22.2}, "ground_state": {"method": "r²SCAN", "program": "dft", "energy_above_hull_meV_per_atom": 85, "magnetic_order": "none"}, "notes_on_the_results": {"notes": ["The plasma frequency is 6.52 eV at 15° from the normal to the bc plane, 6.09 at 15° from b and 4.90 at 9° from the normal to the ab plane, with a root mean square of 5.88. On their own k-mesh, these sums have 0.29 states per eV and atom at the Fermi level.", "The resistivity times λ is 13.0 × 10⁻¹⁶ Ω m² at 22° from the normal to the bc plane, 14.7 at 10° from [110] and 22.2 at 13° from the normal to the ab plane, with a harmonic mean of 15.8.", "The remaining notes are on the crystal's structure and ground state.", "Started from a learned potential's guess instead, DFT relaxes the crystal into another form, with space group P-1 and 25.35 Å³ per atom, which is 37 meV per atom lower.", "Another structure of this formula, one from Alexandria in space group P4_2/mmc, lies 66 meV per atom below the crystal."]}, "run_times": {"this_property": ["r²SCAN single point with band energies, 5 runs (6 atoms, 315 k-points): from 9 s (bands at 320 k-points) to 29 s (bands at 2,143 k-points) on 16 vCPUs (Intel Xeon), summing to 77 s.", "BoltzTraP2, band interpolation and Boltzmann transport, 3 runs (6 atoms, 4 bands): from 8 s (272 irreducible k-points) to 26 s (2,143 irreducible k-points) on 4 vCPUs (AMD EPYC), summing to 46 s.", "Together these used 24 vCPU-minutes."]}}